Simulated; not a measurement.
{"formula": "GdLuSb2", "space_group": "R-3m", "property": "band gap", "method": {"name": "HSE06, without phonons or spin–orbit coupling", "program": "dft", "known_error": "In our tests HSE06 closed several narrow gaps, of up to 0.3 eV, and an optical one of 0.75 eV. A zero can also be false where the real crystal has a lower symmetry."}, "notes": ["The run keeps the crystal's symmetry, so it could miss a gap that needs orbitals or charges to order."], "caution": "The crystal's structure or ground state is in some doubt; see the notes after the results.", "structure": {"cell": {"a": 4.342, "c": 21.277}, "sites": [["Gd", "3a", 0, 0, 0], ["Lu", "3b", 0, 0, 0.5], ["Sb", "6c", 0, 0, 0.2472]], "relaxed_in": "r²SCAN+rVV10", "starting_structure": "a calculated one from the Alexandria database"}, "values": {"band_gap_eV": 0.0}, "ground_state": {"method": "r²SCAN+rVV10", "program": "dft", "energy_above_hull_meV_per_atom": 2, "band_gap_eV": 0.0, "band_gap_with_spin_orbit_eV": 0.0, "magnetic_order": "antiferromagnetic", "kind_of_order_is_decided_in_this_method": false}, "notes_on_the_results": {"notes": ["The remaining notes are on the crystal's structure and ground state.", "The magnetic order is undecided, since the lowest states are too close to rank with confidence.", "r²SCAN+rVV10 can choose the wrong magnetic order in a metal."]}, "run_times": {"this_property": ["HSE06 single point (8 atoms, 100 k-points, spin-polarised): 44 s on 16 vCPUs (Intel Xeon).", "HSE06 single point (8 atoms, 100 k-points, spin-polarised): 37 s on 32 vCPUs (Intel Xeon).", "PBEsol+U single point, 2 runs (8 atoms, 16 k-points, spin-polarised): 6 s each on 4 vCPUs (Intel Xeon).", "PBEsol+U search for the lowest filling of the orbitals (8 atoms, 16 k-points, spin-polarised, light settings): 7 s on 4 vCPUs (Intel Xeon).", "Together these used 33 vCPU-minutes."]}}